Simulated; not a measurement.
{"formula": "KHF2", "space_group": "I4/mcm", "property": "surface energy and band edges", "of": {"face": "(1 0 0)", "termination": "half a plane of KH, with F at 0.80 Å beneath it as cut"}, "method": {"name": "r²SCAN on a slab, with HSE06 for the band edges that are marked so", "program": "dft", "known_error": "In our tests on ten faces, ionisation energies were on average 0.4 eV off in HSE06 and 0.8 in r²SCAN, and up to 1.1 and 1.7 too low (MgO), and seven faces' affinities 0.3 and 0.4 eV off on average, and up to 0.9 and 1.2; the surface energy is untested."}, "notes": ["The cut leaves half of one plane on each side, and a face that ends in a whole plane can have very different values.", "The cut breaks 21.2 K–F (2.74 Å) and 5.3 H–F (1.14 Å) bonds per nm², for the two new faces together.", "The slab is bare and stoichiometric. A learned potential (PET-OMat) chose its cut and starting positions, from which r²SCAN relaxed it, with its middle held. A reconstruction may have been missed.", "The remaining notes are on the crystal's structure and ground state.", "The gap of a halide in r²SCAN is typically 25 to 35% too narrow, by our tests."], "caution": "Some of these results are doubtful; see the notes after them.", "structure": {"cell": {"a": 5.615, "c": 6.731}, "sites": [["K", "4a", 0, 0, 0.25], ["H", "4d", 0, 0.5, 0], ["F", "8h", 0.1434, 0.6434, 0]], "relaxed_in": "r²SCAN", "starting_structure": "a measured one from the Crystallography Open Database", "slab": {"atoms": 48, "thickness_A": 16.8, "surface_cell": {"a": 5.61, "b": 6.73, "gamma": 90.0}}}, "values": {"surface_energy_J_per_m2": 0.36, "ionisation_energy_eV": 7.83, "electron_affinity_eV": -0.17, "ionisation_energy_hse06_eV": 8.95, "electron_affinity_hse06_eV": -0.45, "tensile_surface_stress_averaged_over_directions_N_per_m": -0.1, "outer_atoms_move_out_from_slab_middle_A": {"K": -0.19, "H": -0.38}}, "ground_state": {"method": "r²SCAN", "program": "dft", "energy_above_hull_meV_per_atom": 0, "magnetic_order": "none"}, "notes_on_the_results": {"notes": ["Relaxing forms new H–F bonds of 1.14 Å in place of severed ones.", "It moves F atoms by up to 1.7 Å, so the values are of a face that has rearranged, and may no longer end as it was cut.", "The gap is wider than any in our tests, so the band edges may be off by more than in those.", "Another cut of this face gives 0.28 J/m²."]}, "run_times": {"this_property": ["The learned potential PET-OMat, first guess at the structure, which DFT may not use (8 atoms): 7 s on 4 vCPUs (AMD EPYC).", "The learned potential PET-OMat, screening and relaxations of candidate slabs, 3 runs (at most 128 atoms): from 64 s (1 face) to 6.5 min (13 faces) on 16 vCPUs, summing to 8.7 min.", "r²SCAN relaxation in a fixed cell, 8 runs (cell with vacuum): from 7 s (32 atoms, 12 k-points, 5 steps) to 65 s (80 atoms, 6 k-points, 4 steps) on 16 vCPUs, summing to 3.4 min.", "r²SCAN single point, 11 runs: from 6 s (8 atoms, 120 k-points) to 50 s (48 atoms, 6 k-points, cell with vacuum) on 4 vCPUs (Intel Xeon), summing to 5.0 min.", "r²SCAN single point, 4 runs (12 k-points, cell with vacuum): from 14 s (48 atoms) to 29 s (80 atoms) on 16 vCPUs, summing to 84 s.", "r²SCAN single point with band energies, 4 runs (12 k-points, cell with vacuum): from 24 s (48 atoms, bands at 22 k-points) to 88 s (80 atoms, bands at 22 k-points) on 16 vCPUs (Intel Xeon), summing to 3.4 min.", "r²SCAN single point with band energies (8 atoms, 75 k-points, bands at 1 k-point): 5 s on 4 vCPUs (Intel Xeon).", "HSE06 single point with band energies (8 atoms, 75 k-points, bands at 1 k-point): 5 s on 16 vCPUs (AMD EPYC).", "HSE06 single point with band energies (8 atoms, 75 k-points, bands at 2 k-points): 10 s on 16 vCPUs (AMD EPYC).", "HSE06 single point, 4 runs (6 k-points, cell with vacuum): from 32 s (32 atoms) to 92 s (48 atoms) on 16 vCPUs (Intel Xeon), summing to 3.6 min.", "Together these used 5.8 vCPU-hours.", "These runs were for 4 cuts of its faces together."]}}